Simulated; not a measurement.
{"series": "Pt(PF3)* → Pt* + PF3* on PtSi(011)", "what_changes": "the layer that covers the face", "about": "These values are gathered from the members' own records, and the series may have further members that aren't given here. A pair of members is compared in the methods that have both. The methods disagree on it if two put it in opposite orders, each by more than any stated margin, and it's otherwise too close to tell if one is within that margin. Signs are counted likewise. A percentage is null where the mean size is within the margin. Agreement between methods doesn't show that they're right.", "quantities": [{"quantity": "the top above the reactants, in eV", "methods_and_checks": ["Plane-wave PAW DFT. rev-vdW-DF2 made the structures and vibrations, from starts that learned potentials proposed, and r²SCAN+rVV10, optB88-vdW and RPBE are single points on those structures. optB88-vdW is close kin to rev-vdW-DF2, so their agreement shows little. RPBE has no dispersion, so it binds large fragments too weakly, to the slab and to each other. A star marks what is adsorbed. Energies are electronic, with no zero-point energy unless they say so. PET-MAD ran with D3 dispersion. A covered cell keeps its whole layer, and no barrier to getting through that is counted. Against 15 barriers of small molecules on Ru, Rh, Ir and NiAl, derived from measurements (three are those of functionals that match molecular beams, one of them RPBE), the mean absolute error was 0.41 eV (46% of the mean size) in rev-vdW-DF2, 0.50 (55%) in r²SCAN+rVV10, 0.35 (39%) in optB88-vdW and 0.16 (18%) in RPBE. On average rev-vdW-DF2 put the 7 from the gas 0.56 eV (77%) too low, the 5 splittings on the surface 0.29 eV (31%) too low and the 3 recombinations 0.28 eV (22%) too high. In rev-vdW-DF2, 29 differences between them of over 0.2 eV (0.87 on average) were 58% off, and 86% had the right sign. So rev-vdW-DF2 missed our pass mark (0.2 eV and 25%, with differences under 50% off and 85% right in sign). RPBE met it. Trends between faces are barely tested. No measured case had a halogen, a precursor or a large ligand, or was on Mo or a silicide. That check is of clean faces. Among spectators only two values were checked, water's binding among O on Ru and CO's barrier to burning among O on Rh (with 0.44 of a layer, against the measured 0.5), and the mean absolute error was 0.18 eV (20% of the mean size) in rev-vdW-DF2, 0.33 (37%) in r²SCAN+rVV10, 0.18 (21%) in optB88-vdW and 0.27 (30%) in RPBE. These are too few for a pass."], "members": [{"member": "none", "rev-vdW-DF2": 1.55, "r²SCAN+rVV10": 1.87, "optB88-vdW": 1.48, "RPBE": 1.9}, {"member": "Si*, 16 in the cell, or 10.1 a nm²", "note": "Its own record lists doubts.", "r²SCAN+rVV10": 1.8, "optB88-vdW": 1.29, "RPBE": 1.29}, {"member": "Pt*, 20 in the cell, or 12.7 a nm²", "note": "On the lowest proposed path DFT couldn't converge this step's saddle, so the barrier is only an estimate, which may be too high or too low. Its own record lists doubts. ", "r²SCAN+rVV10": 0.42, "optB88-vdW": 0.56, "RPBE": 0.6}]}]}